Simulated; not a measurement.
{"formula": "Ni2AuAl", "space_group": "Pmmn", "property": "plasma frequency and Fermi velocity", "method": {"name": "r²SCAN", "program": "The DFT code and BoltzTraP2 26.3.1", "known_error": "In our tests on 28 metals, its plasma frequencies missed the measured ones by 13% in the median and were mostly too high, most of all in the magnets Fe and FeSn, at 1.7 and 2.6 times the measured."}, "notes": ["BoltzTraP2 interpolated the bands from 832 irreducible k-points. The sums over the Fermi surface are at 300 K, without spin–orbit coupling. The plasma frequency is Drude's, unscreened. All electrons are taken to have one mean free path λ, which isn't calculated. Correlations that make electrons heavier are left out."], "values": {"plasma_frequency_eV": 4.83, "rms_fermi_velocity_1e5_m_per_s": 5.23, "resistivity_times_mean_free_path_1e-16_ohm_m2": 11.5, "lowest_plasma_frequency_eV": 4.37, "highest_plasma_frequency_eV": 5.15, "resistivity_times_mean_free_path_along_best_axis_1e-16_ohm_m2": 9.87, "resistivity_times_mean_free_path_along_worst_axis_1e-16_ohm_m2": 14.7}, "structure": {"origin_choice": 2, "cell": {"a": 4.233, "b": 5.354, "c": 4.519}, "sites": [["Ni", "4e", 0.25, 0.5025, 0.1682], ["Au", "2a", 0.25, 0.25, 0.6731], ["Al", "2b", 0.25, 0.75, 0.697]], "relaxed_in": "r²SCAN", "starting_structure": "a calculated one from the Alexandria database"}, "ground_state": {"method": "r²SCAN", "program": "dft", "energy_above_hull_meV_per_atom": 72, "magnetic_order": "none"}, "notes_on_the_results": {"notes": ["The plasma frequency is 5.15 eV along a, 4.95 along c and 4.37 along b, with a root mean square of 4.83. On their own k-mesh, these sums have 0.42 states per eV and atom at the Fermi level.", "The resistivity times λ is 9.87 × 10⁻¹⁶ Ω m² along a, 10.9 along c and 14.7 along b, with a harmonic mean of 11.5."]}, "run_times": {"this_property": ["r²SCAN single point with band energies (8 atoms, 420 k-points, bands at 128 k-points): 29 s on 4 vCPUs (Intel Xeon).", "r²SCAN single point with band energies, 4 runs (8 atoms, 420 k-points): from 15 s (bands at 330 k-points) to 25 s (bands at 320 k-points) on 16 vCPUs (Intel Xeon), summing to 75 s.", "BoltzTraP2, band interpolation and Boltzmann transport, 3 runs (8 atoms, 8 bands): from 6 s (128 irreducible k-points) to 8 s (832 irreducible k-points) on 4 vCPUs (AMD EPYC), summing to 21 s.", "Together these used 23 vCPU-minutes."]}}